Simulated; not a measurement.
{"formula": "TiAuZn", "space_group": "P-62m", "property": "electric field gradients and quadrupole couplings", "method": {"name": "r²SCAN", "program": "dft", "known_error": "These runs use the DFT code's usual PAW data, as the ground state did."}, "notes": ["The gradients are for atoms at rest. Vzz is the tensor's principal value of largest size. A coupling is the size of eQVzz/h, for the isotope's tabulated quadrupole moment Q (Stone, IAEA, INDC(NDS)-0833, 2021). A site's number counts its element's sites in the structure's order.", "Spin–orbit coupling is left out, which can move the gradients at and beside Au. In our tests it moved some heavy elements' by next to nothing, and Bi's in Bi₂Se₃ by over half.", "The remaining notes are on the crystal's structure and ground state.", "r²SCAN can give a metal moments that are too large, or that the real one lacks, and can choose the wrong order."], "caution": "Some of these results are doubtful; see the notes after them.", "structure": {"cell": {"a": 7.423, "c": 3.031}, "sites": [["Ti", "3f", 0.3751, 0, 0], ["Au", "1a", 0, 0, 0], ["Au", "2d", "1/3", "2/3", 0.5], ["Zn", "3g", 0.7083, 0, 0.5]], "relaxed_in": "r²SCAN", "starting_structure": "a calculated one, made by putting other elements into a structure from the Materials Project or the Crystallography Open Database and relaxing it with the learned potential PET-OMat"}, "values": {"sites": {"Ti": {"Vzz_1e21_V_per_m2": -2.5, "asymmetry": 0.68, "isotope": "49Ti", "quadrupole_coupling_size_MHz": 14.9, "highest_NQR_line_MHz": 3.04}, "Au1": {"Vzz_1e21_V_per_m2": 20.4, "asymmetry": 0.04, "Vzz_axis": "along c", "isotope": "197Au", "quadrupole_coupling_size_MHz": 269, "highest_NQR_line_MHz": 135}, "Au2": {"Vzz_1e21_V_per_m2": 24.7, "asymmetry": 0.02, "Vzz_axis": "along c", "isotope": "197Au", "quadrupole_coupling_size_MHz": 327, "highest_NQR_line_MHz": 163}, "Zn": {"Vzz_1e21_V_per_m2": 3.2, "asymmetry": 0.09, "isotope": "67Zn", "quadrupole_coupling_size_MHz": 9.44, "highest_NQR_line_MHz": 2.83}}}, "ground_state": {"method": "r²SCAN", "program": "dft", "energy_above_hull_meV_per_atom": 13, "magnetic_order": "ferrimagnetic", "kind_of_order_is_decided_in_this_method": false}, "notes_on_the_results": {"notes": ["By Löwdin's projections in the DFT code, Au1's d orbitals hold 9.65 electrons, and dxy + dx²−y² − (dxz + dyz)/2 − dz² is −0.08, with z along the axis of Vzz; Au2's d orbitals hold 9.57 electrons, and dxy + dx²−y² − (dxz + dyz)/2 − dz² is −0.05, with z along the axis of Vzz. These counts move charge from anions to cations, so they compare only between sites with like neighbours, and to about 0.03 electron. A positive imbalance makes Vzz more positive, but uneven p orbitals, which aren't counted, often outweigh it.", "The gradient at Au1 and Au2 is less sure than the known error says. Those of linear gold(I) were 11 to 38% too small, and those of square-planar gold(III) up to 1.9 mm/s off, most of all where the measured one is near zero.", "At Ti and Zn, a coarser mesh of k-points may change the gradient by up to a quarter, or by 0.04 × 10²¹ V/m² where it is small.", "The gradients are those of the magnetic state, whose order, uneven filling of the orbitals or slight distortion can give a site a gradient or an asymmetry that the structure's symmetry forbids. Where it makes a site's atoms differ, the largest is given. Vzz runs from −2.50 to −2.38 at Ti and from +3.04 to +3.20 at Zn. An NQR line leaves out the hyperfine field of that order, which would split it.", "The remaining notes are on the crystal's structure and ground state.", "The crystal lies 13 meV per atom above another structure of this formula, one built by analogy with a form of CeAuZn, in space group P6_3/mmc.", "The magnetic order is undecided, since most of the net moment is that of Ti spins, alone or in chains or layers, on which the other spins' couplings largely cancel, and no order was obtained that differs only in that these alternate."]}, "run_times": {"this_property": ["r²SCAN single point with electric field gradients (9 atoms, 3,267 k-points, spin-polarised): 3.2 min on 16 vCPUs (Intel Xeon).", "r²SCAN single point with electric field gradients on a coarser k-mesh as a check (9 atoms, 1,701 k-points, spin-polarised): 2.2 min on 16 vCPUs (Intel Xeon).", "r²SCAN single point (9 atoms, 768 k-points, spin-polarised): 59 s on 16 vCPUs (AMD EPYC).", "Together these used 1.7 vCPU-hours."]}}